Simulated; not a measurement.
{"formula": "Y5GaS9", "space_group": "P-1", "property": "relaxed structure and formation energy", "method": {"name": "r²SCAN+rVV10", "program": "dft", "known_error": "On compounds with a large volume per atom in our tests, it missed measured formation enthalpies by 0.06 eV per atom and volumes by 1.7% on average. Its competing phases and elements may have used any of our builds. Put on one zero, their energies agreed within 0.13 meV per atom in nine of ten, but about one magnetic run in fifty ended in another state."}, "notes": ["A learned potential took the relaxation's first steps, and DFT finished it. No distortion of lower symmetry was looked for, except any that an order of spins or orbitals brings, so the crystal may be unstable against one.", "The hull is built from a list of measured and predicted phases of these elements, in the same method. Most of those were relaxed by a learned potential and then loosely by DFT, which in a few left the potential's cell as it was.", "In our tests the cohesive energies of 22 transition metals missed by 0.4 eV per atom on average, and a compound carries its elements' errors in proportion.", "A label such as Y1 counts that element's sites, in the structure's order.", "Our list of phases has no other structure of this formula, so none was compared.", "The gap in r²SCAN+rVV10 is typically 20 to 30% too narrow, by our tests."], "values": {"formation_energy_eV_per_atom": -2.135, "energy_above_hull_meV_per_atom": 30, "cohesive_energy_eV_per_atom": 5.63, "band_gap_eV": 2.23, "gap_is_direct": false, "least_direct_gap_eV": 2.25, "density_g_per_cm3": 3.52, "volume_Å3_per_atom": 25.28, "magnetic_order": "none", "dimensions_of_bonding": 3, "is_polar": false, "nearest_neighbours_Å": {"Ga–S": 2.25, "Y–S": 2.67}, "neighbours": {"Y1 and Y2": "6 S at 2.67 to 2.84 Å [YS₆ octahedron, angles 81 to 100°]", "Y3, Y4 and Y5": "6 S at 2.68 to 2.78 Å [YS₆ octahedron, angles 84 to 104°]", "Ga": "4 S at 2.25 to 2.32 Å [GaS₄ tetrahedron, angles 96 to 115°]", "S1, S2, S3, S5, S8 and S9": "4 Y at 2.67 to 2.82 Å", "S4": "1 Ga at 2.25 Å and 2 Y at 2.68 Å", "S6": "2 Ga at 2.30 and 2.31 Å (84° apart) and 1 Y at 2.81 Å", "S7": "1 Ga at 2.32 Å and 3 Y (1 at 2.76, 1 at 2.77 and 1 at 2.84 Å)"}, "shortest_distances_of_other_pairs_Å": {"Ga–Ga": 3.1, "Y–Y": 3.88}, "lowest_mixture_of_other_formulas": [{"formula": "Y3GaS6", "space_group": "Cmc2_1", "share_of_atoms": 0.667, "formation_energy_eV_per_atom": -2.034, "structure_is_from": "the Materials Project"}, {"formula": "Y2S3", "space_group": "Pnma", "share_of_atoms": 0.333, "formation_energy_eV_per_atom": -2.427, "structure_is_from": "the Materials Project"}], "energy_above_that_mixture_meV_per_atom": 30}, "structure": {"cell": {"a": 7.938, "b": 10.174, "c": 10.308, "alpha": 106.14, "beta": 100.08, "gamma": 101.85}, "sites": [["Y", "2i", 0.0372, 0.1953, 0.4577], ["Y", "2i", 0.1359, 0.8557, 0.2214], ["Y", "2i", 0.2486, 0.4883, 0.0144], ["Y", "2i", 0.3118, 0.8191, 0.8756], ["Y", "2i", 0.3624, 0.1571, 0.7641], ["Ga", "2i", 0.379, 0.5963, 0.474], ["S", "2i", 0.0509, 0.6675, 0.9567], ["S", "2i", 0.0888, 0.9793, 0.813], ["S", "2i", 0.1406, 0.3228, 0.7382], ["S", "2i", 0.1927, 0.659, 0.606], ["S", "2i", 0.2279, 0.0036, 0.4929], ["S", "2i", 0.3323, 0.3528, 0.3995], ["S", "2i", 0.3484, 0.6772, 0.2839], ["S", "2i", 0.4171, 0.9919, 0.1534], ["S", "2i", 0.4812, 0.334, 0.0371]], "relaxed_in": "r²SCAN+rVV10", "before_relaxation": {"source": "a guess, made by putting other elements into another crystal's structure, and relaxing or resizing it with learned potentials", "space_group": "P-1", "cell": {"a": 7.958, "b": 10.283, "c": 10.394, "alpha": 106.23, "beta": 100.22, "gamma": 101.85}, "sites": [["Y", "2i", 0.037, 0.1961, 0.4589], ["Y", "2i", 0.1374, 0.8564, 0.2223], ["Y", "2i", 0.2489, 0.4883, 0.0159], ["Y", "2i", 0.3121, 0.8184, 0.8745], ["Y", "2i", 0.3616, 0.1564, 0.7633], ["Ga", "2i", 0.3805, 0.5969, 0.4733], ["S", "2i", 0.0533, 0.6675, 0.9588], ["S", "2i", 0.089, 0.9779, 0.8102], ["S", "2i", 0.1394, 0.3205, 0.7395], ["S", "2i", 0.1953, 0.6613, 0.6052], ["S", "2i", 0.2271, 0.0043, 0.4926], ["S", "2i", 0.3302, 0.3543, 0.4016], ["S", "2i", 0.3498, 0.6771, 0.2833], ["S", "2i", 0.4176, 0.9898, 0.1519], ["S", "2i", 0.4824, 0.3341, 0.0351]]}}, "notes_on_the_results": {"notes": ["Through its 6 S, each Y shares edges with 6 to 8 Y, and corners with 1 to 4 Y (Y–S–Y 164 to 174°) and 1 to 3 Ga. Through its 4 S, Ga shares an edge with 1 Ga, and corners with 7 Y.", "The formation energy is relative to hcp Y (ferromagnetic in r²SCAN+rVV10, unlike the real metal; the moments lower that metal by about 40 meV per Y atom), α-Ga and orthorhombic S₈.", "The Y₂S₃ in the mixture lies 10 meV per atom below a measured form, which is in space group P2_1/m (COD 4030479).", "The relaxed crystal is itself among the listed phases, one built by analogy with a form of Lu₅GaS₉.", "No moments survive from a start with parallel spins.", "The band gap is indirect, from Γ to the zone-boundary point k = (0, 0.5, −0.5). The least direct gap lies at Γ. Here k is in the reciprocal axes of the conventional cell."]}, "run_times": {"relaxation_and_ground_state": ["The learned potential PET-MAD, first guess at the structure, which DFT may not use (30 atoms): 12 s on 4 vCPUs (Intel Xeon).", "r²SCAN+rVV10 single point, 2 runs (30 atoms): 13 s (12 k-points, spin-polarised) and 17 s (60 k-points) on 16 vCPUs (AMD EPYC).", "r²SCAN+rVV10 relaxation (30 atoms, 12 k-points, 6 steps): 22 s on 16 vCPUs (AMD EPYC).", "r²SCAN+rVV10 single point with band energies, 2 runs (30 atoms, 12 k-points): 19 s (bands at 22 k-points) and 33 s (bands at 64 k-points) on 16 vCPUs (AMD EPYC).", "Together these used 29 vCPU-minutes."]}}